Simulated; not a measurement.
{"formula": "KAcTe4", "space_group": "P4/nbm", "property": "electric field gradients and quadrupole couplings", "method": {"name": "r²SCAN+rVV10", "program": "dft", "known_error": "In our tests on 74 crystals, 83 quadrupole couplings of various elements lay typically 10% from the measured ones, and within 25% four times in five, though small ones can be far off."}, "notes": ["The gradients are for atoms at rest. Vzz is the tensor's principal value of largest size. A coupling is the size of eQVzz/h, for the isotope's tabulated quadrupole moment Q (Stone, IAEA, INDC(NDS)-0833, 2021).", "Spin–orbit coupling is left out, which can move the gradients at and beside Te. In our tests it moved some heavy elements' by next to nothing, and Bi's in Bi₂Se₃ by over half.", "We haven't compared a gradient at Ac with measurement, so the known error doesn't cover it.", "The remaining notes are on the crystal's structure and ground state.", "Without spin–orbit coupling, a narrow gap in r²SCAN+rVV10 of a compound of Sb, Te, Hg or Tl can be too wide as well as too narrow."], "values": {"sites": {"K": {"Vzz_1e21_V_per_m2": -0.139, "asymmetry": 0.0, "Vzz_axis": "along c", "isotope": "39K", "quadrupole_coupling_size_MHz": 0.202, "highest_NQR_line_MHz": 0.101}, "Ac": {"Vzz_1e21_V_per_m2": 2.33, "asymmetry": 0.0}, "Te": {"Vzz_1e21_V_per_m2": 75.5, "asymmetry": 0.1}}}, "structure": {"origin_choice": 2, "cell": {"a": 7.095, "c": 8.848}, "sites": [["K", "2a", 0.25, 0.25, 0], ["Ac", "2b", 0.25, 0.25, 0.5], ["Te", "8m", 0.111, 0.889, 0.2689]], "relaxed_in": "r²SCAN+rVV10", "starting_structure": "a calculated one from the Alexandria database"}, "ground_state": {"method": "r²SCAN+rVV10", "program": "dft", "energy_above_hull_meV_per_atom": 10, "magnetic_order": "none"}, "run_times": {"this_property": ["r²SCAN+rVV10 single point with electric field gradients (12 atoms, 96 k-points): 62 s on 4 vCPUs (Intel Xeon)."]}}